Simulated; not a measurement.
{"formula": "Ba5Si8O21", "space_group": "C2/c", "property": "vacancy", "of": {"defect": "Si vacancy", "site": ["Si", "8f", 0.193, 0.0592, 0.6012], "charge": 0}, "method": {"name": "r²SCAN supercell, relaxed in a fixed cell", "program": "dft", "known_error": "In 25 pure metals the vacancy's energy was 0.3 eV from the measured one on average and up to 1.1 eV off, and five vacancies other than O's in compounds with a gap were 0.2 to 1.1 eV too low; no alloy or metallic compound was checked, and of magnetic compounds only two oxides, whose O vacancies were 0.3 and 0.9 eV too high."}, "notes": ["It is in a supercell of 136 atoms that repeats every 9.4 Å.", "In the compound the chemical potential of Si is at most its element's, and wherever it is lower, the vacancy costs less by as much.", "Only the neutral defect was calculated, though in a crystal with a gap a charged one may cost less.", "An element's sites are numbered in the order in which the structure lists them.", "The remaining notes are on the crystal's structure and ground state.", "The gap in r²SCAN is typically 20 to 30% too narrow, by our tests."], "caution": "Some of these results are doubtful; see the notes after them.", "structure": {"cell": {"a": 32.902, "b": 4.706, "c": 13.919, "beta": 98.02}, "sites": [["Ba", "4a", 0, 0, 0], ["Ba", "8f", 0.1119, 0.4835, 0.4445], ["Ba", "8f", 0.2181, 0.02, 0.8836], ["Si", "8f", 0.0494, 0.0774, 0.777], ["Si", "8f", 0.0714, 0.4271, 0.1608], ["Si", "8f", 0.1651, 0.4393, 0.209], ["Si", "8f", 0.193, 0.0592, 0.6012], ["O", "4e", 0, 0.9452, 0.25], ["O", "8f", 0.0435, 0.5032, 0.0624], ["O", "8f", 0.0627, 0.4083, 0.7598], ["O", "8f", 0.0649, 0.0086, 0.3859], ["O", "8f", 0.0676, 0.0921, 0.1896], ["O", "8f", 0.1194, 0.4802, 0.1466], ["O", "8f", 0.1599, -0.0234, 0.0062], ["O", "8f", 0.1677, 0.5139, 0.3204], ["O", "8f", 0.18, 0.1109, 0.1971], ["O", "8f", 0.1957, 0.3882, 0.6458], ["O", "8f", 0.2388, -0.0089, 0.581]], "relaxed_in": "r²SCAN", "starting_structure": "a measured one from the Crystallography Open Database"}, "values": {"formation_energy_with_its_atom_put_in_its_element_eV": 12.19, "element_as": "Si (space group Fd-3m)", "change_of_net_moment_muB": 0.0}, "ground_state": {"method": "r²SCAN", "program": "dft", "energy_above_hull_meV_per_atom": 4, "magnetic_order": "none"}, "notes_on_the_results": {"notes": ["Of the sites that DFT relaxed, the cheapest is Si4. With no atom moved, it would take 18.06 eV in a run without spin, and perhaps far less with spin.", "Relaxing moves the nearest atoms: 4 O by between 1.03 Å inwards and 0.60 Å outwards. The distances that shorten by 0.4 Å or more, to under 3.6 Å, are 1 Ba–O from 2.99 to 2.54 Å, 1 Ba–O from 3.72 to 2.85 Å, 1 Ba–Si from 3.77 to 3.37 Å, 2 Ba–O from 3.49 to 2.99 Å, 1 O–O from 2.66 to 1.40 Å, 1 Ba–O from 3.49 to 3.07 Å and 5 more, which may include new bonds.", "The crystal's gap in r²SCAN is 5.22 eV, and the vacancy leaves 4.0 electrons in it, about 0.5 eV above the valence band, and 2.0 electrons in it, about 1.5 eV above the valence band, and 2.0 empty states in it, about 4.4 eV above the valence band.", "The vacancy is set against the supercell relaxed without it, which lies 0.09 eV under the undistorted crystal. A learned potential (PET-OMat) finds the crystal itself ready to distort, as DFT does, so DFT started from the undistorted crystal. There was no general search for other minima, and one may be lower. 12 further starting structures for DFT, on two of the sites, had a new bond or two between the vacancy's anions. One of those gave the lowest form. Its lead over the other forms may include the crystal's own gain. Such a starting structure might lower another site too. Also relaxed: Si4 from a starting structure with bonded anions, 0.05 eV higher (its largest move is O's 1.29 Å, its shortest new contact is O–O at 1.40 Å and its highest filled level lies about 1.5 eV above the valence band); Si4 from the undistorted crystal, 0.09 eV higher (its largest move is O's 1.69 Å, its shortest new contact is O–O at 1.36 Å and its highest filled level lies about 1.2 eV above the valence band); Si1 from a starting structure with bonded anions, 0.89 eV higher (its largest move is O's 2.43 Å, its shortest new contact is O–O at 1.43 Å and its highest filled level lies about 1.1 eV above the valence band); Si4 from a starting structure with bonded anions, 0.89 eV higher; Si1 from the undistorted crystal, 0.96 eV higher; Si3, 1.30 eV higher; Si4 from a starting structure with bonded anions, 1.35 eV higher; Si2, 1.36 eV higher; Si1 from a starting structure with bonded anions, 1.53 eV higher; Si4 from a starting structure with bonded anions, 1.62 eV higher; Si1 from a starting structure with bonded anions, 1.67 eV higher; Si1 from a starting structure with bonded anions, 2.23 eV higher."]}, "run_times": {"this_property": ["The learned potential PET-OMat, relaxations of a supercell with a vacancy (135 atoms, 4 defect positions): 6.5 min on 16 vCPUs (AMD EPYC).", "r²SCAN relaxation in a fixed cell, 18 runs (4 k-points): from 1.7 min (136 atoms, 9 steps) to 6.0 min (135 atoms, 38 steps) on 16 vCPUs, summing to 53 min.", "r²SCAN single point, 39 runs: from 9 s (68 atoms, 8 k-points) to 3.5 min (135 atoms, 4 k-points, spin-polarised) on 16 vCPUs (AMD EPYC), summing to 47 min.", "Together these used 29 vCPU-hours.", "Its runs, timed or not, include those on the perfect crystal, but not any shared ones behind its element's energy."]}}